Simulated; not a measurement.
{"formula": "BaNd2ZnS5", "space_group": "I4/mcm", "property": "large polarons", "method": {"name": "r²SCAN, by Fröhlich's model and Feynman's solution of it, from the band masses, the Born charges and the vibrations at Γ", "program": "our DFT code", "known_error": "In our tests on six simple semiconductors and halides, the electrons' coupling lay within 20% of the value that follows from measurements in five (listed by Devreese, arXiv:cond-mat/0004497) and was half of it in CuCl (whose measured phonon we took from memory), and holes, edges of d or f bands and compounds of Pb, Bi or Po weren't tested; none of those tests used our PAW files with 4f in the core."}, "notes": ["With 4f held in the core, the band edges are those of the other electrons, and the real crystal may have a 4f level between them.", "Masses are in electron masses, at the polar phonons' energy from each band edge, and α is the Fröhlich coupling. The model leaves out short-range forces, which can trap a carrier whatever its α.", "Here k is in the reciprocal vectors of the cell that is given.", "The remaining notes are on the crystal's structure and ground state.", "Nd is calculated as trivalent, with its 4f electrons held in the core, so their moment and levels are left out. Its PAW file is pslibrary's, regenerated with an added f projector that was set by agreement with VASP.", "The gap in r²SCAN is typically 20 to 30% too narrow, by our tests."], "structure": {"cell": {"a": 7.895, "c": 13.629}, "sites": [["Ba", "4a", 0, 0, 0.25], ["Nd", "8h", 0.1621, 0.6621, 0], ["Zn", "4b", 0, 0.5, 0.25], ["S", "4c", 0, 0, 0], ["S", "16l", 0.1488, 0.6488, 0.3655]], "relaxed_in": "r²SCAN", "starting_structure": "a measured one from the Crystallography Open Database"}, "values": {"electron_frohlich_coupling": 1.56, "electron_polaron_binding_meV": 51, "electron_polaron_mass_m_e": 0.63, "hole_frohlich_coupling": 1.95, "hole_polaron_binding_meV": 64, "hole_polaron_mass_m_e": 1.1, "mean_longitudinal_polar_phonon_meV": 32}, "ground_state": {"method": "r²SCAN", "program": "our DFT code", "energy_above_hull_meV_per_atom": 14, "magnetic_order_without_4f_moments": "none"}, "notes_on_the_results": {"notes": ["ε∞ is 6.43 and ε₀ is 20.3, and 1/ε∞ − 1/ε₀, as a mean over directions, is 0.106. The longitudinal polar modes that screen most lie between 23 and 48 meV.", "Electrons, at the zone-boundary point k = (0, 0, 1): the conductivity mass is 0.46, and α uses ⟨√m⟩² = 0.49. Summed over the polar modes, α is 1.56, and with a mean phonon of 32 meV the length √(ħ/2mω) is 15.7 Å. The polaron is bound by 50.6 meV, and its mass is 0.63.", "Holes, at the zone-boundary point k = (0, 0, 1): the conductivity mass is 0.77, and α uses ⟨√m⟩² = 0.77. Summed over the polar modes, α is 1.95, and with a mean phonon of 32 meV the length √(ħ/2mω) is 12.5 Å. The polaron is bound by 63.8 meV, and its mass is 1.1. Another valley at Γ, 0.13 eV further from the gap, is left out."]}, "run_times": {"this_property": ["Our DFT code, r²SCAN DFPT Γ-point phonons, permittivity and Born charges with their ground state (18 atoms, 32 k-points, 32-point k-mesh for the field's response in a reduced basis): 6.2 min on 16 vCPUs (AMD EPYC).", "Our DFT code, r²SCAN single point with band energies (18 atoms, 3×3×3 k-mesh, bands at 49 k-points): 14 s on 16 vCPUs (AMD EPYC).", "Our DFT code, r²SCAN single point with band energies, 4 runs (18 atoms, 3×3×3 k-mesh): from 11 s (bands at 4 k-points) to 11 s (bands at 3 k-points) on 4 vCPUs (AMD EPYC), summing to 44 s.", "Together these used 1.8 vCPU-hours."]}}